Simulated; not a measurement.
{"formula": "MnIn2F5", "space_group": "Pbcn", "property": "electric field gradients and quadrupole couplings", "method": {"name": "r²SCAN+U (U = 1.7 eV on Mn)", "program": "dft", "known_error": "In our tests on 74 crystals, none a known magnet or with a U, 83 quadrupole couplings lay typically 10% from the measured ones, but small ones can be far off, and in four salts with nearly degenerate d orbitals Fe's Mössbauer splittings were mostly 1.6 to 3 times too large."}, "notes": ["The gradients are for atoms at rest. Vzz is the tensor's principal value of largest size. A coupling is the size of eQVzz/h, for the isotope's tabulated quadrupole moment Q (Stone, IAEA, INDC(NDS)-0833, 2021). A site's number counts its element's sites in the structure's order.", "Spin–orbit coupling is left out, which can move the gradients at and beside In. In our tests it moved some heavy elements' by next to nothing, and Bi's in Bi₂Se₃ by over half.", "The remaining notes are on the crystal's structure and ground state.", "r²SCAN+U can choose the wrong magnetic order, or give one to a crystal that really has none."], "caution": "Some of these results are doubtful; see the notes after them.", "structure": {"cell": {"a": 8.068, "b": 11.446, "c": 5.906}, "sites": [["Mn", "4c", 0, 0.0625, 0.25], ["In", "8d", 0.112, 0.3478, 0.5504], ["F", "4c", 0, 0.4327, 0.25], ["F", "8d", 0.1448, 0.0576, 0.9462], ["F", "8d", 0.1687, 0.1983, 0.3249]], "relaxed_in": "r²SCAN+U (U = 1.7 eV on Mn)", "starting_structure": "a calculated one from the Alexandria database"}, "values": {"sites": {"Mn": {"Vzz_1e21_V_per_m2": -0.42, "asymmetry": 0.17, "isotope": "55Mn", "quadrupole_coupling_size_MHz": 3.35, "highest_NQR_line_MHz": 1.0}, "In": {"Vzz_1e21_V_per_m2": -12.4, "asymmetry": 0.44, "Vzz_axis": "at 53° to its shortest bond (to F)", "isotope": "115In", "quadrupole_coupling_size_MHz": 231, "highest_NQR_line_MHz": 37.9}, "F1": {"Vzz_1e21_V_per_m2": 8.3, "asymmetry": 0.3}, "F2": {"Vzz_1e21_V_per_m2": -5.54, "asymmetry": 0.99}, "F3": {"Vzz_1e21_V_per_m2": -6.21, "asymmetry": 0.98}}}, "ground_state": {"method": "r²SCAN+U", "program": "dft", "energy_above_hull_meV_per_atom": 130, "magnetic_order": "antiferromagnetic", "kind_of_order_is_decided_in_this_method": false}, "notes_on_the_results": {"notes": ["By Löwdin's projections, In's p orbital along the axis of Vzz holds 0.45 electrons, and the two across it 0.25 each on average. These counts move charge from anions to cations, so they compare only between sites with like neighbours, and to about 0.03 electron. In our tests an imbalance of under 0.2 electron followed the gradient poorly.", "At Mn, F1, F2 and F3, a coarser mesh of k-points may change the gradient by up to a quarter, or by 0.04 × 10²¹ V/m² where it is small.", "The gradients are those of the magnetic state, whose order, uneven filling of the orbitals or slight distortion can give a site a gradient or an asymmetry that the structure's symmetry forbids. Where it makes a site's atoms differ, the largest is given. Vzz runs from −5.54 to +5.52 at F2. An NQR line leaves out the hyperfine field of that order, which would split it.", "Where the asymmetry is near 1, Vzz's sign and axis say little.", "The remaining notes are on the crystal's structure and ground state.", "The magnetic order is undecided, since the lowest states are too close to rank with confidence.", "The electrons with a U may settle in several states, and this is the lowest that a search found in this cell.", "The ground state's Fermi level lies about 0.4 eV above a gap of about 2.0 eV, with 8 electrons between them for every 64 atoms, and about 1.0 eV below a gap of about 0.4 eV, with 8 holes between them for every 64 atoms.", "The crystal comes out as a metal with its U, which suits insulators: a U favours moments, and an order of charges or orbitals that would open a gap can be missed."]}, "run_times": {"this_property": ["r²SCAN+U single point with electric field gradients (64 atoms, 128 k-points, spin-polarised): 17 min on 32 vCPUs (Intel Xeon).", "r²SCAN+U single point with electric field gradients (64 atoms, 60 k-points, spin-polarised): 18 min on 16 vCPUs (Intel Xeon).", "r²SCAN+U single point (64 atoms, 108 k-points, spin-polarised): 13 min on 32 vCPUs (Intel Xeon).", "Together these used 21 vCPU-hours."]}}